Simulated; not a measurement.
{"formula": "BaAg2GeS4", "space_group": "I222", "property": "phonon spectrum", "method": {"name": "harmonic phonons by finite displacements in r²SCAN", "program": "The DFT code for the forces and phonopy 4.13 for the dynamical matrices, with our own scripts for the force constants, their interpolation and the sums", "known_error": "In our tests of r²SCAN on insulators without moments, the highest optical frequency at Γ, without any longitudinal shift, was typically 1.3% from the measured one (91 crystals) and the entropy at 298 K 1.2% (62), with nine in ten within about 6 and 4%, but one soft polar mode was 30% too low. Those tests had phonopy's usual interpolation, and not this one, which hasn't been tested against measurement. It's least sure for the softest sound waves, which it can make too stiff or too soft, and so for the displacements, above all in layers, chains or molecules."}, "notes": ["The force constants are from frozen waves at 5 distinct wavevectors, on a superlattice that is at least 12 Å across.", "The LO–TO splitting is from Born charges and ε∞ found by perturbation theory with r²SCAN.", "The optical frequencies at Γ are without the shift of the longitudinal modes.", "The sums over the modes are given whether or not the crystal survives to each temperature, and leave out anharmonicity and thermal expansion.", "An instability between the calculated wavevectors could be missed, as could a weak one to a uniform strain.", "The Debye temperature is that of a Debye spectrum with the same mean frequency, and can lie far from the usual one, which rests on the sound waves.", "Wavevectors q are in the reciprocal axes of the conventional cell.", "The remaining notes are on the crystal's structure and ground state.", "r²SCAN puts Cu's and Ag's filled d levels too high, so such a compound's gap is typically 0.6 to 1.1 eV too narrow, and can close."], "structure": {"cell": {"a": 6.743, "b": 7.038, "c": 8.059}, "sites": [["Ag", "4i", 0, 0, 0.3063], ["Ba", "2b", 0.5, 0, 0], ["Ge", "2d", 0, 0.5, 0], ["S", "8k", 0.1896, 0.315, 0.1577]], "relaxed_in": "r²SCAN", "starting_structure": "a calculated one from the Open Quantum Materials Database"}, "values": {"has_imaginary_modes": false, "highest_frequency_cm-1": 404, "optical_frequencies_at_gamma_cm-1": [48, 48, 55, 55, 58, 73, 103, 111, 135, 159, 168, 183, 209, 228, 233, 258, 264, 357, 373, 382, 384], "highest_longitudinal_frequency_at_gamma_cm-1": 404, "frequencies_at_zone_boundary_cm-1": {"q = (0, 0, 1)": [33, 38, 42, 56, 58, 70, 76, 76, 88, 119, 125, 130, 141, 158, 170, 200, 216, 263, 265, 270, 360, 381, 387, 390], "q = (0, 1/2, 1/2)": [37, 45, 45, 47, 54, 61, 66, 67, 96, 100, 113, 133, 150, 168, 185, 195, 224, 245, 265, 268, 359, 378, 383, 393], "q = (1/2, 0, 1/2)": [38, 40, 48, 48, 55, 62, 77, 83, 91, 95, 100, 131, 149, 150, 184, 215, 238, 241, 253, 269, 361, 379, 384, 392], "q = (1/2, 1/2, 0)": [38, 40, 41, 47, 54, 54, 73, 77, 93, 95, 117, 126, 143, 156, 189, 210, 240, 245, 247, 267, 360, 382, 385, 386]}, "dispersion_cm-1": {"(ζ, 0, 0)": {"ζ = 0": [0, 0, 0, 48, 48, 55, 55, 62, 73, 103, 111, 143, 159, 172, 183, 209, 228, 233, 264, 273, 357, 373, 384, 404], "ζ = 1/4*": [22, 26, 46, 49, 51, 51, 63, 72, 73, 99, 111, 136, 156, 157, 185, 210, 233, 239, 257, 273, 358, 376, 384, 400], "ζ = 1/2*": [34, 40, 47, 48, 50, 65, 69, 77, 88, 100, 113, 128, 148, 150, 188, 208, 235, 246, 248, 273, 361, 381, 384, 390], "ζ = 3/4*": [36, 39, 45, 50, 59, 68, 75, 75, 81, 114, 119, 130, 144, 163, 186, 195, 218, 255, 264, 269, 361, 383, 385, 388], "ζ = 1": [33, 38, 42, 56, 58, 70, 76, 76, 88, 119, 125, 130, 141, 158, 170, 200, 216, 263, 265, 270, 360, 381, 387, 390]}, "(0, ζ, 0)": {"ζ = 0": [0, 0, 0, 48, 48, 55, 56, 58, 89, 111, 112, 135, 165, 168, 183, 209, 228, 233, 258, 280, 357, 373, 382, 403], "ζ = 1/4*": [24, 25, 37, 49, 49, 55, 58, 59, 86, 110, 110, 136, 161, 167, 185, 205, 222, 237, 259, 278, 358, 375, 382, 400], "ζ = 1/2*": [36, 42, 47, 47, 52, 62, 64, 76, 84, 108, 110, 137, 152, 166, 190, 190, 217, 247, 261, 275, 359, 377, 384, 393], "ζ = 3/4*": [35, 42, 44, 52, 54, 69, 72, 81, 87, 115, 118, 134, 145, 165, 172, 196, 216, 258, 263, 272, 360, 380, 388, 388], "ζ = 1": [33, 38, 42, 56, 58, 70, 76, 76, 88, 119, 125, 130, 141, 158, 170, 200, 216, 263, 265, 270, 360, 381, 387, 390]}, "(0, 0, ζ)": {"ζ = 0": [0, 0, 0, 48, 48, 55, 56, 58, 73, 103, 127, 135, 159, 168, 183, 218, 233, 245, 258, 264, 357, 382, 384, 393], "ζ = 1/4*": [19, 22, 30, 48, 48, 55, 58, 61, 79, 104, 119, 136, 157, 168, 184, 207, 236, 247, 259, 265, 358, 382, 385, 392], "ζ = 1/2*": [31, 37, 38, 49, 51, 56, 65, 82, 87, 106, 110, 135, 151, 169, 180, 194, 232, 255, 261, 267, 359, 382, 385, 390], "ζ = 3/4*": [35, 36, 42, 54, 55, 64, 73, 83, 89, 111, 120, 132, 144, 165, 170, 196, 223, 261, 264, 269, 359, 381, 386, 389], "ζ = 1": [33, 38, 42, 56, 58, 70, 76, 76, 88, 119, 125, 130, 141, 158, 170, 200, 216, 263, 265, 270, 360, 381, 387, 390]}}, "density_of_states": {"bin_width_cm-1": 25, "percent_of_modes": [0, 16, 14, 9, 6, 7, 5, 5, 4, 6, 9, 0, 0, 0, 4, 12, 0]}, "mean_frequency_cm-1": 170, "mean_frequency_by_element_cm-1": {"Ag": 71, "Ba": 78, "Ge": 209, "S": 232}, "debye_temperature_of_the_mean_frequency_K": 326, "widest_gap_cm-1": 77, "branch_groups": [{"branches": 20, "range_cm-1": [0, 280], "kinetic_energy_percent": {"S": 45, "Ag": 30, "Ba": 15, "Ge": 10}}, {"branches": 1, "range_cm-1": [357, 362], "kinetic_energy_percent": {"S": 99}}, {"branches": 3, "range_cm-1": [373, 404], "kinetic_energy_percent": {"S": 68, "Ge": 31}}], "zero_point_energy_meV_per_atom": 31.6, "vibrational_free_energy_meV_per_atom": {"50 K": 30, "100 K": 24, "200 K": 1, "298 K": -33, "600 K": -181, "1000 K": -435}, "vibrational_entropy_J_per_K_mol_atoms": {"50 K": 7.0, "100 K": 15.8, "200 K": 28.9, "298 K": 37.8, "600 K": 54.5, "1000 K": 67.1}, "isochoric_heat_capacity_J_per_K_mol_atoms": {"50 K": 9.7, "100 K": 15.9, "200 K": 21.3, "298 K": 23.1, "600 K": 24.4, "1000 K": 24.8}, "isochoric_specific_heat_at_298_K_J_per_g_K": 0.334, "mean_on_site_force_constant_N_per_m": {"Ag": 53, "Ba": 57, "Ge": 257, "S": 121}, "rms_displacement_along_one_axis_at_298_K_Å": {"Ag": 0.168, "Ba": 0.116, "Ge": 0.098, "S": 0.113}, "rms_displacement_along_one_axis_at_0_K_Å": {"Ag": 0.055, "Ba": 0.043, "Ge": 0.042, "S": 0.055}, "rms_displacement_by_axis_at_298_K_Å": {"Ag": {"a": 0.133, "b": 0.172, "c": 0.194}, "Ba": {"a": 0.125, "b": 0.117, "c": 0.106}, "Ge": {"a": 0.092, "b": 0.099, "c": 0.102}, "S": {"a": 0.106, "b": 0.111, "c": 0.121}}}, "ground_state": {"method": "r²SCAN", "program": "dft", "energy_above_hull_meV_per_atom": 0, "magnetic_order": "none"}, "notes_on_the_results": {"notes": ["For the interpolation, each force constant, apart from the dipoles' part, which is summed by Ewald's method, is shared among its pair's periodic images, with weights that fall as the seventh power of their distance, and the shares are then adjusted to meet Born and Huang's conditions of rotational invariance and zero stress. That leaves the modes at the superlattice's own wavevectors as they were calculated.", "The zone's boundary is listed only where a wave doubles the cell. The softest mode there has 99% of its kinetic energy on Ag, and moves the atoms mostly along c. Ag moves furthest.", "The dispersion's lines are in the reciprocal axes of the conventional cell, and run from Γ up to the wave that doubles the primitive cell. A point with * is interpolated, which is least sure for the lowest branches, and can make a real mode imaginary, or an imaginary one real. At ζ = 0 the longitudinal modes have their shift for that direction."]}, "run_times": {"this_property": ["r²SCAN single point, 15 runs (8 atoms, 128 k-points): 15 to 23 s each on 4 vCPUs (AMD EPYC), summing to 5.2 min.", "r²SCAN single point, 43 runs (16 atoms, 64 k-points): 11 to 20 s each on 16 vCPUs (AMD EPYC), summing to 10 min.", "r²SCAN DFPT permittivity and Born charges with their ground state (8 atoms, 5×5×5 k-mesh, further k-points of its own for the field's response): 28 s on 16 vCPUs (AMD EPYC).", "phonopy, phonon spectrum and thermal properties from given force constants (8 atoms): 3 s on 4 vCPUs (AMD EPYC).", "phonopy, phonon spectrum and thermal properties from given force constants (8 atoms): 16 s on 1 vCPU (Intel Xeon).", "phonopy, phonon density of states from given force constants (8 atoms): 7 s on 1 vCPU (Intel Xeon).", "phonopy, phonon dispersion from given force constants (8 atoms): 1 s on 1 vCPU (Intel Xeon).", "Together these used 3.1 vCPU-hours."]}}